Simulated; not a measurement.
{"formula": "MnIrZn2", "space_group": "I4/mmm", "property": "optical response and colour of a metal", "method": {"name": "r²SCAN", "program": "dft", "known_error": "In our tests on 21 metals, its reflectance near 633 nm missed the measured one by 4 percentage points in the median, but by 19 to 28 in copper, TiN and AuAl₂, and in an earlier test by 38 in VN."}, "notes": ["The spectrum is that of independent particles, without local fields or spin–orbit coupling. The free electrons' damping isn't calculated, but taken as 0.1 eV. The transitions between bands are smeared by 0.1 eV, and their lifetimes, which would smooth peaks and dips, are left out.", "A reflectance is a flat surface's at normal incidence, and the colour is that of its mirror reflection in daylight. They and ε are means over polarisations. The film is free-standing and has that mean ε, and the sunlight is AM1.5G. The sphere is far smaller than the wavelength, and a value for a range is a mean over photon energy.", "These are the figures of the magnetic order that is given, and can change much with that order. The plasma energy and colour can be far off if the moments are false.", "The lowest plasmon is taken as the first energy at which ε₁ rises through zero with an ε₂ under 2, or under 5 if that zero is sharp. The strongest peak of energy loss can lie far higher. Over 8 eV ε₁ often grazes zero, so the plasmon can be many eV wide, and another zero could have counted. Its energy hasn't been tested against measurement.", "The remaining notes are on the crystal's structure and ground state.", "r²SCAN can give a metal moments that are too large, or that the real one lacks, and can choose the wrong order."], "structure": {"cell": {"a": 3.819, "c": 7.567}, "sites": [["Mn", "2a", 0, 0, 0], ["Ir", "2b", 0, 0, 0.5], ["Zn", "4d", 0, 0.5, 0.25]], "relaxed_in": "r²SCAN", "starting_structure": "a calculated one from the Alexandria database"}, "values": {"unscreened_plasma_energy_of_free_electrons_eV": 6.18, "least_unscreened_plasma_energy_over_polarisations_eV": 5.74, "polarisation_of_plasmon_and_onset": "along c", "lowest_plasmon_eV": 15.89, "interband_onset_eV": null, "reflectance_percent": {"450 nm": 57, "550 nm": 51, "633 nm": 48, "650 nm": 48}, "permittivity_at_633_nm": {"ε1": 6.3, "ε2": 18}, "interband_ε2": {"0.5 eV": 18, "0.75 eV": 13, "1 eV": 12, "1.25 eV": 13, "1.5 eV": 12, "2 eV": 18, "3 eV": 14, "5 eV": 7.7}, "colour_CIELAB": {"L*": 77, "a*": -2, "b*": -5, "C*": 5}, "sunlight_absorbed_by_an_opaque_piece_percent": 42, "daylight_through_a_10_nm_film_percent": 21, "width_of_hyperbolic_range_eV": 0.0, "absorption_of_a_small_sphere_in_water_um2_per_um3": {"400 to 700 nm": 13, "700 to 1350 nm": 7.9}, "mean_interband_ε2_from_800_to_2500_nm": 13}, "ground_state": {"method": "r²SCAN", "program": "dft", "energy_above_hull_meV_per_atom": 0, "magnetic_order": "ferromagnetic"}, "notes_on_the_results": {"notes": ["The free electrons' plasma energy is 6.18 eV (5.7 across c and 7.0 along c). The plasmon is given for light polarised along c, where the crystal conducts best. That polarisation's ε₁ first rises through zero at 1.48 eV, but with an ε₂ of 7.8 that is too damped to count as a plasmon. The lowest zero that is sharp, or has little loss, is the plasmon at 15.89 eV.", "Up to 8 eV, the mean ε₂ of the transitions between bands has a local peak of 23 at 2.4 eV. For light polarised along c, the ε₂ of the transitions between bands is already over 1 at 0.3 eV, the lowest energy that is looked at, so no onset is given. A clear window, in which it stays under 1 just above the plasmon, is looked for only where the plasmon lies under 5 eV.", "At 633 nm, depending on the polarisation, it reflects 47% across c and 51% along c, a contrast of 4 points.", "Between 0.5 and 5 eV, a small sphere of it in water absorbs with its most prominent peak at 1.42 eV, where its cross-section for each volume is 13 μm² per μm³ and ε is −3.0 + 7.1i for the polarisation that absorbs most. By 5 eV that cross-section has risen further, to 61. The sphere's plasmon needs ε₁ near −3.5 and a small ε₂.", "From 5.44 eV to 6.36 eV, ε₁ is negative for one polarisation and positive for another. But to count as hyperbolic it has to be larger in size than ε₂ in both, and no such range is 0.05 eV wide. Within that stretch it comes nearest at 5.84 eV, where ε is 0.80 + 6.7i across c and −1.8 + 6.1i along c."]}, "run_times": {"this_property": ["r²SCAN single point with independent-particle optics (4 atoms, 3,888 k-points, 972-point k-mesh for the optics, 59 bands, k·p interpolation between the k-points, spin-polarised): 92 s on 4 vCPUs (AMD EPYC)."]}}